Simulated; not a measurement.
{"formula": "K3LiCe3S8", "space_group": "R-3m", "property": "orbital make-up of the electronic states", "method": {"name": "r²SCAN+rVV10, with Löwdin's projections of the states", "program": "our DFT code", "known_error": "In our tests on 61 crystals, our DFT code and VASP agreed within 0.05 eV on a centre and 1 point on a share nine times in ten, but another choice of orbitals often changes a share by 10 to 60% of itself, and typically moves a centre by 0.1 eV, or by 0.3 for an early metal's d and 0.7 for a metal's p."}, "notes": ["Our DFT code projects the states on free atoms' orbitals, made orthogonal by Löwdin's method, and our own script averages over energy, so counts and shares are approximate.", "A shell's centre is the mean energy of the middle 80% of its filled states, over all its element's atoms, and its marks are the means around their 10% and 90% points. Its count includes its share of the bonds, so a formally empty shell has one too.", "Energies are from the valence-band top, and states are counted down to −12 eV, or −17 for K 3p, Ce 5d and S 3p. A shell may have gaps between its marks, so its centre is a mean and needn't be a level. Weight in a distant band can pull a mark far out, and the centre too.", "The shares of the highest filled and the lowest empty state are means over any states that are degenerate with them. Those within 0.3 eV can differ, since a flatter band nearby can outweigh that state.", "The rest of the states lies in shells that aren't named, such as most elements' outer s, or in no orbital, as between the atoms. Most metals' empty p shells aren't projected on, so their neighbours' counts and shares take in part of that weight.", "The d shell of Ce is wide enough to take in part of the neighbours' states, so its weight in the filled states can be too high.", "These states are calculated without spin–orbit coupling, which would split Ce 4f.", "The remaining notes are on the crystal's structure and ground state.", "r²SCAN leaves the 4f electron of trivalent Ce at the Fermi level, which can make an insulator a metal. A partly filled 4f shell has several states in r²SCAN, and a calculation can end in one that is up to 0.1 eV per atom above the lowest."], "caution": "The crystal's structure or ground state is in some doubt; see the notes after the results.", "values": {"filled_shells": {"K 3p": {"electrons_per_atom": 6.0, "centre_eV": -12.98, "lower_mark_eV": -13.1, "upper_mark_eV": -12.8}, "Ce 5d": {"electrons_per_atom": 2.1, "centre_eV": null, "lower_mark_eV": null, "upper_mark_eV": -1.2}, "Ce 4f": {"electrons_per_atom": 1.0, "centre_eV": -0.85, "lower_mark_eV": -1.8, "upper_mark_eV": -0.3}, "S 3p": {"electrons_per_atom": 4.7, "centre_eV": -1.46, "lower_mark_eV": -2.6, "upper_mark_eV": -0.4}}, "shares_within_0.3_eV_of_the_valence_band_top_percent": {"S 3p": 88, "Ce 4f": 8, "Ce 5d": 3, "the rest": 1}, "shares_within_0.3_eV_of_the_conduction_band_bottom_percent": {"Ce 4f": 97, "S 3p": 1, "Ce 5d": 1, "the rest": 1}, "shares_of_the_highest_filled_state_percent": {"S 3p": 88, "Ce 4f": 12, "the rest": 1}, "shares_of_the_lowest_empty_state_percent": {"Ce 4f": 99}}, "structure": {"cell": {"a": 8.101, "c": 21.698}, "sites": [["K", "9d", 0.5, 0, 0.5], ["Li", "3a", 0, 0, 0], ["Ce", "9e", 0.5, 0, 0], ["S", "6c", 0, 0, 0.2635], ["S", "18h", 0.1616, 0.8384, 0.6016]], "relaxed_in": "r²SCAN+rVV10", "starting_structure": "a calculated one from the Alexandria database"}, "ground_state": {"method": "r²SCAN+rVV10", "program": "our DFT code", "energy_above_hull_meV_per_atom": 83, "magnetic_order": "none"}, "notes_on_the_results": {"notes": ["Part of Ce 5d lies far down, among the s bands, which pull its lower mark down to −11.2 eV, and can pull its centre too, which comes out at −3.16 eV, so neither is given as a value.", "The highest energy at which K 3p holds most of the states is −12.86 eV, and the next band begins 0.70 eV above that.", "The remaining notes are on the crystal's structure and ground state.", "At its size, the gap in r²SCAN+rVV10 is typically 20 to 40% too narrow, by our tests, and can be under half the real one.", "Its Ce comes out tetravalent, with no moment, which is doubtful in a compound without N, O, F or Cl: in our tests Ce was trivalent in all 30 such compounds that had a gap and a measured structure, though most of their formulas ask for that. So the real crystal, if it exists, may have moments on Ce, and then a narrower gap or none, whatever the method's usual error."]}, "run_times": {"this_property": ["Our DFT code, r²SCAN+rVV10 single point with density of states (15 atoms, 4×4×4 k-mesh, 9×9×9 k-mesh for the density of states): 16 s on 16 vCPUs (AMD EPYC)."]}}